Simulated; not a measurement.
{"title": "On bare amorphous HfO₂, one Hf atom takes 2 OCH₃", "sort": "removal by an acid", "process": "A model of a step in thermal atomic layer etching. Materials and reagents are varied systematically, so this pair needn't be a known or workable etch.", "surface": "bare amorphous HfO₂. The reacting atom is one of the top Hf atoms, chosen for its low coordination. It starts with 5 O as neighbours.", "notation": "Each energy is that of its equation's right side less the left, so it's negative where energy is released. What isn't in square brackets is a gas.", "series": [{"series": "On oxides, a metal atom takes 2 OCH₃", "what_changes": "the surface", "here": "bare amorphous HfO₂"}, {"series": "On bare amorphous HfO₂, one Hf atom takes 2 of an anionic ligand", "what_changes": "the ligand", "here": "OCH₃"}, {"series": "On bare amorphous HfO₂, one Hf atom takes one OCH₃ after another", "what_changes": "their number", "here": 2}], "method": {"slab": "The slab was cut from a glass that the learned potential PET-MAD-S 1.6 quenched from the melt, and that r²SCAN+rVV10 relaxed to zero stress. Its lower part is held, and carries three split water molecules. That potential placed the water, and annealed the slab, and r²SCAN+rVV10 then chose among several forms. For this record DFT relaxed all but the 49 held atoms of the slab's 93 (Hf₂₈H₆O₅₉), in a periodic cell of 11.05 by 10.82 Å at 92° (1.19 nm²) that is 30 Å high.", "dft": "Plane-wave PAW DFT in our DFT code, with a cutoff of 570 eV (around which the plane waves fade out), the Γ point alone, Gaussian smearing of 0.02 eV and a dipole correction. Each gas is one molecule in a box, at the same cutoff. Structures were converged on r²SCAN+rVV10's own forces, to 0.03 eV/Å unless a doubt says otherwise, by our optimiser, in which a learned potential only chooses the next point. Each energy is then a single point with a search for lower electronic states, magnetic ones included. The values in HSE06-D3(BJ), rev-vdW-DF2, RPBE and ωB97M-V are such single points on r²SCAN+rVV10's structures, and not those methods' own minima or saddles. RPBE has no dispersion term, so can put a state that dispersion binds, as it does a large adsorbed molecule, far too high.", "search": "Each changed surface was searched with the potential PET-MAD-S 1.6, learned from r²SCAN without spin, with D3(BJ) added, in 432 to 576 relaxations from random starts, short hot dynamics, ligands placed anew, hops of anions and hops of protons. Only forms in which every ligand is whole and bonded to the reacting atom, and no other metal atom has moved by over 1.6 Å, were counted. Those counts include a deeper search, from new starts and with more moves of anions, for the surface with 1 OCH₃ on its Hf atom and 1 H on its O atoms and the surface with 2 OCH₃ on its Hf atom and 2 H on its O atoms. Molecules' shapes and spins were searched with the learned potential OrbMol-v2. DFT relaxed the lowest one or few of each, and its own lowest is given. A lower form may exist."}, "known_errors": ["This sort missed our check against whether acetylacetone etches oxide powders continuously, a little or not at all, which tests only an order. Over 9 cases, the energy of an atom's whole removal from one flat face in r²SCAN+rVV10 put 7 of 20 like pairs (35%) in the measured order, where the mark was 75% and chance gives 50%. So these energies alone don't tell which oxides an acid etches. No other acid was tested. Split afterwards, 4 of 6 pairs of one valence were right, but only 3 of the other 14. The likely reason is that these energies lack the entropy of the gas that is used up, and so favour a metal that takes more ligands.", "A search with twice the effort and another seed led DFT to a form of one of the changed surfaces over 0.1 eV lower in 11 of 46 repeated cases (by up to 1.33 eV). Those repeats were made without any deeper search. On halides, slabs with 1.5 to 2.1 times the atoms changed 12 cases' energies by 0.076 eV on average (2.1% of their mean size), and by at most 0.22. VASP, on the same structures and where it found the same total moments, changed 26 cases' energies by 0.035 eV on average (1.3% of their mean size), and by at most 0.18. A finer k-mesh changed 24 cases' energies by 0.007 eV on average (0.2% of their mean size), and by at most 0.08.", "With two or more ligands on the atom, one search alone can miss a far lower form. ", "Molecules and crystals passed our check of the changes between like cases, against measured or tabulated enthalpies, which include the vibrations that these energies lack. r²SCAN+rVV10's mean errors, with their shares of the enthalpies' mean size, were 0.17 eV (5%) for 19 sublimations of halides, 0.10 eV (9%) for 13 gaseous dimers and adducts, 0.31 eV (33%) for 9 gas reactions that each exchange two to four F for Cl (half of it from InF₃ alone) and 0.33 eV (35%) for 4 reactions that form gaseous acetylacetonates. In the first two groups its values mostly lie above the enthalpies. On r²SCAN+rVV10's structures the four shares were 4, 8, 50 and 52% in HSE06-D3(BJ); 11, 10, 39 and 46% in rev-vdW-DF2; 43, 42, 41 and 53% in RPBE; 4, 5, 35 and 24% in ωB97M-V.", "Energies are electronic ones, extrapolated to no smearing, with no zero-point, thermal or entropy terms and no spin–orbit coupling. They hold for this slab and coverage, and the slab's size wasn't varied for this case.", "These are differences between minima. No barrier was calculated, nor any decomposition of the ligands, and each gas is the one written molecule, though some would condense or form larger ones."], "doubts": ["This is one patch of 1.2 nm² of one glass, whose sites differ from each other and from other patches'."], "values": [{"quantity": "energy to take up the last ligand from its acid", "definition": "[the surface with 1 OCH₃ on its Hf atom and 1 H on its O atoms] + CH₃OH → [the surface with 2 OCH₃ on its Hf atom and 2 H on its O atoms]", "eV": {"r²SCAN+rVV10": -1.61, "HSE06-D3(BJ)": -1.52, "rev-vdW-DF2": -1.36, "RPBE": -0.47, "ωB97M-V": -1.6}, "agreement": "The 4 methods with dispersion agree on the sign, and span 0.25 eV, or 16% of r²SCAN+rVV10's value. RPBE, without dispersion, has the same sign as r²SCAN+rVV10."}], "notes": ["In the search for the surface with 2 OCH₃ on its Hf atom and 2 H on its O atoms, the learned potential met a form 0.14 eV below its own lowest, in which a ligand was no longer bonded to the reacting atom, and which DFT didn't calculate. That form was passed over, so the state may be metastable.", "With 2 OCH₃, 1 of the surface's own O has changed site. That state's energy includes this, on which the methods can differ much."], "states": {"about": "All of these are r²SCAN+rVV10's, unless a key names another method. An atom's number is its place in the cell, and a bonded neighbour is any atom within about 1.3 times the sum of the covalent radii. A slab's gap and edges are those of the whole thin slab at its k-points, surface states and underside included, so they aren't the material's own. The dipole is the whole cell's, and is positive where its positive end is on top. Numbers differ from state to state. Positions are those of the reacting atom, its ligands and their bonded neighbours, or of the atoms around a vacancy, with the vacuum along +z.", "each": [{"state": "the starting surface", "formula": "Hf₂₈H₆O₅₉", "bonded_neighbours_Å": {"Hf84": "O68 2.01, O83 2.01, O54 2.02, O81 2.06, O78 2.22"}, "bonds_that_tie_it_to_the_surface_Å": {"Hf84": [2.01, 2.01, 2.02, 2.06, 2.22]}, "bader_charges_e": {"Hf84": 2.67}, "gap_eV": {"r²SCAN+rVV10": 4.29, "HSE06-D3(BJ)": 5.35}, "band_edges_from_the_vacuum_eV": {"r²SCAN+rVV10": {"highest_filled": -7.09, "lowest_empty": -2.8}, "HSE06-D3(BJ)": {"highest_filled": -7.79, "lowest_empty": -2.43}}, "dipole_e_Å": -0.37, "positions_Å": "O54 0.50 6.81 13.90; O68 3.05 8.14 14.26; O78 0.85 4.96 15.83; O81 3.36 5.31 15.56; O83 0.99 8.44 15.93; Hf84 1.97 6.80 15.29"}, {"state": "the surface with 1 OCH₃ on its Hf atom and 1 H on its O atoms", "formula": "Hf₂₈CH₁₀O₆₀", "other_starts_relaxed_by_dft_lie_higher_by_eV": [0.43], "bonded_neighbours_Å": {"Hf84": "O94 1.90, O68 2.06, O81 2.10, O83 2.18, O78 2.21, O54 2.29", "H99": "O82 0.96"}, "bonds_that_tie_it_to_the_surface_Å": {"Hf84": [2.06, 2.1, 2.18, 2.21, 2.29]}, "ligands'_bonds_to_metal_atoms_Å": ["OCH₃: O94–Hf84 1.90"], "rise_from_its_starting_place_Å": 0.22, "bader_charges_e": {"Hf84": 2.71, "O94": -1.24, "sum over the ligands": -0.62}, "gap_eV": {"r²SCAN+rVV10": 4.36, "HSE06-D3(BJ)": 5.45}, "dipole_e_Å": -0.01}, {"state": "the surface with 2 OCH₃ on its Hf atom and 2 H on its O atoms", "formula": "Hf₂₈C₂H₁₄O₆₁", "other_starts_relaxed_by_dft_lie_higher_by_eV": [0.17, 0.17], "bonded_neighbours_Å": {"Hf84": "O100 1.90, O81 1.98, O68 2.06, O78 2.10, O54 2.34, O94 2.43", "H99": "O83 0.96", "H105": "O82 0.97"}, "bonds_that_tie_it_to_the_surface_Å": {"Hf84": [1.98, 2.06, 2.1, 2.34]}, "ligands'_bonds_to_metal_atoms_Å": ["OCH₃: O94–Hf64 2.38, O94–Hf69 2.22, O94–Hf84 2.43", "OCH₃: O100–Hf84 1.90"], "rise_from_its_starting_place_Å": 0.17, "bader_charges_e": {"Hf84": 2.7, "O94": -1.27, "O100": -1.24, "sum over the ligands": -1.33}, "gap_eV": {"r²SCAN+rVV10": 4.35, "HSE06-D3(BJ)": 5.46}, "band_edges_from_the_vacuum_eV": {"r²SCAN+rVV10": {"highest_filled": -6.59, "lowest_empty": -2.24}, "HSE06-D3(BJ)": {"highest_filled": -7.33, "lowest_empty": -1.87}}, "dipole_e_Å": -0.06, "positions_Å": "O54 0.45 6.91 13.95; Hf64 2.33 10.17 14.70; O68 2.99 8.17 14.25; Hf69 -0.88 8.54 14.70; O78 1.00 5.01 15.78; O81 3.56 5.27 15.11; O82 3.01 10.87 16.69; O83 2.14 2.71 17.11; Hf84 2.22 6.69 15.46; O94 0.94 8.70 15.96; C95 0.65 8.99 17.35; H96 0.02 8.20 17.76; H97 1.58 9.05 17.91; H98 0.12 9.95 17.41; H99 2.80 3.08 17.70; O100 2.89 7.10 17.19; C101 3.68 7.41 18.30; H102 3.14 7.17 19.22; H103 4.61 6.83 18.28; H104 3.94 8.47 18.31; H105 2.33 11.41 17.13"}, {"state": "CH₃OH", "formula": "CH₄O", "bonded_neighbours_Å": {"H1": "O2 0.96"}, "bader_charges_e": {"H1": 0.56, "O2": -1.11}}]}, "run_times": ["r²SCAN+rVV10 relaxation in our DFT code, with the learned potential PET-MAD choosing the steps, 6 runs (93 to 105 atoms): 36 to 253 s each on 16 vCPUs (AMD EPYC, Intel Xeon).", "r²SCAN+rVV10 single point in our DFT code, with a search for lower electronic states, 6 runs (93 to 105 atoms): 109 to 322 s each on 16 vCPUs (AMD EPYC, Intel Xeon).", "search for low forms with the learned potential PET-MAD and D3(BJ), 6 runs (96 to 105 atoms): 898 to 2,894 s each on 16 vCPUs (AMD EPYC, Intel Xeon).", "search for low forms with the learned potential PET-MAD and D3(BJ) (93 atoms): 1,671 s on 32 vCPUs (AMD EPYC).", "rev-vdW-DF2 single point in our DFT code, with a search for lower electronic states, 3 runs (93 to 105 atoms): 45 to 70 s each on 16 vCPUs (AMD EPYC).", "RPBE single point in our DFT code, with a search for lower electronic states, 3 runs (93 to 105 atoms): 38 to 121 s each on 16 vCPUs (AMD EPYC, Intel Xeon).", "HSE06-D3(BJ) single point in our DFT code, with a search for lower electronic states (93 atoms): 17 s on one H200.", "ωB97M-V single point in our DFT code, with a search for lower electronic states (93 atoms): 49 s on one H200.", "HSE06-D3(BJ) single point in our DFT code, with a search for lower electronic states, 2 runs (99 to 105 atoms): 523 to 1,051 s each on 16 vCPUs (AMD EPYC, Intel Xeon).", "ωB97M-V single point in our DFT code, with a search for lower electronic states, 2 runs (99 to 105 atoms): 1,873 to 1,896 s each on 16 vCPUs (AMD EPYC).", "search for a molecule's low forms with the learned potential OrbMol-v2 (6 atoms): 9 s on 8 vCPUs (Intel Xeon).", "r²SCAN+rVV10 relaxation of a molecule in our DFT code, with the learned potential OrbMol-v2 choosing the steps (6 atoms): 14 s on 16 vCPUs (AMD EPYC).", "r²SCAN+rVV10 single point of a molecule in our DFT code, with a search for lower electronic states (6 atoms): 38 s on 8 vCPUs (AMD EPYC).", "rev-vdW-DF2 single point of a molecule in our DFT code, with a search for lower electronic states (6 atoms): 20 s on 8 vCPUs (AMD EPYC).", "RPBE single point of a molecule in our DFT code, with a search for lower electronic states (6 atoms): 15 s on 8 vCPUs (AMD EPYC).", "HSE06-D3(BJ) single point of a molecule in our DFT code, with a search for lower electronic states (6 atoms): 24 s on 8 vCPUs (AMD EPYC).", "ωB97M-V single point of a molecule in our DFT code, with a search for lower electronic states (6 atoms): 80 s on 8 vCPUs (AMD EPYC)."]}